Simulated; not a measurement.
{"formula": "Sc6Ru2Al", "space_group": "Immm", "property": "electric field gradients and quadrupole couplings", "method": {"name": "r²SCAN", "program": "dft", "known_error": "In our tests on 74 crystals, 83 quadrupole couplings of various elements lay typically 10% from the measured ones, and within 25% four times in five, though small ones can be far off."}, "notes": ["The gradients are for atoms at rest. Vzz is the tensor's principal value of largest size. A coupling is the size of eQVzz/h, for the isotope's tabulated quadrupole moment Q (Stone, IAEA, INDC(NDS)-0833, 2021). A site's number counts its element's sites in the structure's order."], "caution": "Some of these results are doubtful; see the notes after them.", "values": {"sites": {"Sc1": {"Vzz_1e21_V_per_m2": 3.38, "asymmetry": 0.33, "isotope": "45Sc", "quadrupole_coupling_size_MHz": 18.0, "highest_NQR_line_MHz": 3.81}, "Sc2": {"Vzz_1e21_V_per_m2": -1.34, "asymmetry": 0.06, "isotope": "45Sc", "quadrupole_coupling_size_MHz": 7.14, "highest_NQR_line_MHz": 1.53}, "Sc3": {"Vzz_1e21_V_per_m2": -3.59, "asymmetry": 0.17, "isotope": "45Sc", "quadrupole_coupling_size_MHz": 19.1, "highest_NQR_line_MHz": 4.08}, "Ru1": {"Vzz_1e21_V_per_m2": -10.6, "asymmetry": 0.98, "isotope": "101Ru", "quadrupole_coupling_size_MHz": 118, "highest_NQR_line_MHz": 31.4}, "Ru2": {"Vzz_1e21_V_per_m2": 4.0, "asymmetry": 0.27, "isotope": "101Ru", "quadrupole_coupling_size_MHz": 44.5, "highest_NQR_line_MHz": 13.2}, "Al1": {"Vzz_1e21_V_per_m2": -0.98, "asymmetry": 0.89, "Vzz_axis": "along c", "isotope": "27Al", "quadrupole_coupling_size_MHz": 3.47, "highest_NQR_line_MHz": 0.934}, "Al2": {"Vzz_1e21_V_per_m2": -1.7, "asymmetry": 0.81, "Vzz_axis": "along b (towards a neighbouring Ru)", "isotope": "27Al", "quadrupole_coupling_size_MHz": 6.01, "highest_NQR_line_MHz": 1.64}}}, "structure": {"cell": {"a": 8.672, "b": 8.764, "c": 9.801}, "sites": [["Sc", "8l", 0, 0.2983, 0.2411], ["Sc", "8m", 0.1925, 0, 0.1685], ["Sc", "8n", 0.2866, 0.3181, 0], ["Ru", "4g", 0, 0.1797, 0], ["Ru", "4i", 0, 0, 0.3634], ["Al", "2b", 0, 0.5, 0.5], ["Al", "2d", 0.5, 0, 0.5]], "relaxed_in": "r²SCAN", "starting_structure": "a guess, made by putting other elements into a known structure and scaling its cell"}, "ground_state": {"method": "r²SCAN", "program": "dft", "energy_above_hull_meV_per_atom": 46, "magnetic_order": "none"}, "notes_on_the_results": {"notes": ["By Löwdin's projections, Al1's p orbital along the axis of Vzz holds 1.07 electrons, and the two across it 1.00 each on average; Al2's p orbital along the axis of Vzz holds 0.94 electrons, and the two across it 0.97 each on average. These counts move charge from anions to cations, so they compare only between sites with like neighbours, and to about 0.03 electron. In our tests an imbalance of under 0.2 electron followed the gradient poorly.", "At Sc1, Sc2, Sc3, Ru1 and Ru2, a coarser mesh of k-points may change the gradient by up to a quarter, or by 0.04 × 10²¹ V/m² where it is small.", "Where the asymmetry is near 1, Vzz's sign and axis say little."]}, "run_times": {"this_property": ["r²SCAN single point with electric field gradients, 2 runs (18 atoms): 23 s (256 k-points) and 34 s (8×8×8 k-mesh) on 16 vCPUs (Intel Xeon).", "r²SCAN single point (18 atoms, 256 k-points): 38 s on 16 vCPUs (Intel Xeon).", "Together these used 25 vCPU-minutes."]}}